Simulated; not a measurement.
{"formula": "BaRhZnGa", "space_group": "R3m", "property": "optical response and colour of a metal", "method": {"name": "r²SCAN", "program": "dft", "known_error": "In our tests on 21 metals, its reflectance near 633 nm missed the measured one by 4 percentage points in the median, but by 19 to 28 in copper, TiN and AuAl₂, and in an earlier test by 38 in VN."}, "notes": ["The spectrum is that of independent particles, without local fields or spin–orbit coupling. The free electrons' damping isn't calculated, but taken as 0.1 eV. The transitions between bands are smeared by 0.1 eV, and their lifetimes, which would smooth peaks and dips, are left out.", "A reflectance is a flat surface's at normal incidence, and the colour is that of its mirror reflection in daylight. They and ε are means over polarisations. The film is free-standing and has that mean ε, and the sunlight is AM1.5G. The sphere is far smaller than the wavelength, and a value for a range is a mean over photon energy.", "The lowest plasmon is taken as the first energy at which ε₁ rises through zero with an ε₂ under 2, or under 5 if that zero is sharp. The strongest peak of energy loss can lie far higher. Over 8 eV ε₁ often grazes zero, so the plasmon can be many eV wide, and another zero could have counted. Its energy hasn't been tested against measurement."], "values": {"unscreened_plasma_energy_of_free_electrons_eV": 4.39, "least_unscreened_plasma_energy_over_polarisations_eV": 2.43, "polarisation_of_plasmon_and_onset": "across c", "lowest_plasmon_eV": 10.4, "interband_onset_eV": null, "reflectance_percent": {"450 nm": 53, "550 nm": 55, "633 nm": 53, "650 nm": 54}, "permittivity_at_633_nm": {"ε1": -3.3, "ε2": 11}, "interband_ε2": {"0.5 eV": 75, "0.75 eV": 34, "1 eV": 24, "1.25 eV": 19, "1.5 eV": 14, "2 eV": 11, "3 eV": 4.7, "5 eV": 4.3}, "plasmonic_quality_−ε1/ε2_at_633_nm": 0.29, "colour_CIELAB": {"L*": 78, "a*": 0, "b*": 2, "C*": 2}, "sunlight_absorbed_by_an_opaque_piece_percent": 41, "daylight_through_a_10_nm_film_percent": 39, "width_of_hyperbolic_range_eV": 0.0, "absorption_of_a_small_sphere_in_water_um2_per_um3": {"400 to 700 nm": 29, "700 to 1350 nm": 5.8}, "mean_interband_ε2_from_800_to_2500_nm": 29}, "structure": {"cell": {"a": 4.384, "c": 17.238}, "sites": [["Ba", "3a", 0, 0, 0], ["Rh", "3a", 0, 0, 0.1867], ["Zn", "3a", 0, 0, 0.8138], ["Ga", "3a", 0, 0, 0.5207]], "relaxed_in": "r²SCAN", "starting_structure": "a calculated one from the Alexandria database"}, "ground_state": {"method": "r²SCAN", "program": "dft", "energy_above_hull_meV_per_atom": 61, "magnetic_order": "none"}, "notes_on_the_results": {"notes": ["The free electrons' plasma energy is 4.39 eV (5.1 across c and 2.4 along c). The plasmon is given for light polarised across c, where the crystal conducts best. That polarisation's ε₁ first rises through zero at 3.90 eV, but with an ε₂ of 5.1 that is too damped to count as a plasmon. The lowest zero that is sharp, or has little loss, is the plasmon at 10.40 eV.", "Up to 8 eV, the mean ε₂ of the transitions between bands has local peaks of 75 at 0.5 eV, 5.9 at 3.5 eV and 5.4 at 6.7 eV. For light polarised across c, the ε₂ of the transitions between bands is already over 1 at 0.3 eV, the lowest energy that is looked at, so no onset is given. A clear window, in which it stays under 1 just above the plasmon, is looked for only where the plasmon lies under 5 eV.", "At 633 nm, by axis, ε is −6.8 + 11i across c and 3.6 + 11i along c. Depending on the polarisation, it reflects 60% across c and 39% along c, a contrast of 20 points by the unrounded values.", "Between 0.5 and 5 eV, a small sphere of it in water absorbs with its most prominent peak at 3.20 eV, where its cross-section for each volume is 60 μm² per μm³ and ε is −2.4 + 4.0i for the polarisation that absorbs most. By 5 eV that cross-section has risen further, to 73. The sphere's plasmon needs ε₁ near −3.5 and a small ε₂.", "From 0.76 eV to 3.90 eV, ε₁ is negative for one polarisation and positive for another, and that is the widest of several such stretches. But to count as hyperbolic it has to be larger in size than ε₂ in both, and no such range is 0.05 eV wide. Within that stretch it comes nearest at 3.13 eV, where ε is −2.9 + 4.2i across c and 3.7 + 5.5i along c."]}, "run_times": {"this_property": ["r²SCAN single point with independent-particle optics (4 atoms, 700 k-points, 175-point k-mesh for the optics, 65 bands, k·p interpolation between the k-points): 50 s on 4 vCPUs (AMD EPYC)."]}}